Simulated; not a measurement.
{"formula": "HfTaRu2", "space_group": "P4/mmm", "property": "magnetic ground state among collinear orders", "method": {"name": "r²SCAN", "program": "dft", "known_error": "On metals with no moment on V to Ni or in an f shell in our tests, it told rightly whether a magnet has a net moment or is an antiferromagnet in 4 of 7, gave moments to 7 of 18 that have no magnetic order, and made weak magnets' moments several times too large. Its competing phases and elements may have used any of our builds. Put on one zero, their energies agreed within 0.13 meV per atom in nine of ten, but about one magnetic run in fifty ended in another state."}, "notes": ["The moments are spins alone, and a site's is that within a sphere whose radius is about 0.4 of its atom's shortest bond.", "The values with spin–orbit coupling rest on a further run, with no atom moved and the spins started along c. All the others leave it out.", "The polarisation is averaged over about 0.1 eV."], "caution": "Some of these results are doubtful; see the notes after them.", "values": {"magnetic_order": "ferromagnetic", "kind_of_order_is_decided_in_this_method": false, "net_moment_μB_per_formula_unit": 0.37, "magnetisation_T": 0.066, "site_moments_μB": {"Ru": 0.23}, "spin_polarisation_at_fermi_level_percent": 45, "with_spin_orbit": {"sizes_of_spin_moments_μB": {"Ru": 0.23}, "net_spin_moment_μB_per_formula_unit": 0.38}, "without_it_on_the_same_k_points": {"sizes_of_spin_moments_μB": {"Ru": 0.23}, "net_spin_moment_μB_per_formula_unit": 0.39}, "list_of_orders": [{"order": "parallel spins", "energy_meV_per_magnetic_atom": 0}, {"order": "no moments", "energy_meV_per_magnetic_atom": 2.5}]}, "structure": {"cell": {"a": 3.171, "c": 6.469}, "sites": [["Hf", "1a", 0, 0, 0], ["Ta", "1b", 0, 0, 0.5], ["Ru", "2h", 0.5, 0.5, 0.2574]], "relaxed_in": "r²SCAN", "starting_structure": "a calculated one from the Alexandria database"}, "ground_state": {"method": "r²SCAN", "program": "dft", "energy_above_hull_meV_per_atom": 49}, "notes_on_the_results": {"notes": ["By their coarse meshes of k-points, the list's energies can be several meV off.", "The magnetic order is undecided, since the lowest states are too close to rank with confidence. One of them has no moments, and the values are for another. DFT often gives a metal weak moments that the real one lacks, so this one's may not be real.", "This is the lowest state found from 13 collinear starts. The list's distances and energies, per Ru, are from rougher runs with fewer k-points, on the structure relaxed from parallel spins. With the two compared states relaxed and with the full k-points, the best other state lies 2.3 meV per Ru higher."]}}